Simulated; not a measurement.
{"formula": "Pd5Au6Zn", "space_group": "Cmmm", "property": "relaxed structure and formation energy", "method": {"name": "r²SCAN", "program": "dft", "known_error": "On alloys and other crystals with few anions or none in our tests, it missed measured formation enthalpies by 0.05 eV per atom and volumes by 1.5% on average. Its competing phases and elements may have used any of our builds. Put on one zero, their energies agreed within 0.13 meV per atom in nine of ten, but about one magnetic run in fifty ended in another state."}, "notes": ["A learned potential took the relaxation's first steps, and DFT finished it. No distortion of lower symmetry was looked for, except any that an order of spins or orbitals brings, so the crystal may be unstable against one.", "The values with spin–orbit coupling rest on a further run, with no atom moved. All the others leave it out.", "The hull is built from a list of measured and predicted phases of these elements, in the same method. Most of those were relaxed by a learned potential and then loosely by DFT, which in a few left the potential's cell as it was.", "In our tests the cohesive energies of 22 transition metals missed by 0.4 eV per atom on average, and a compound carries its elements' errors in proportion.", "The states at the Fermi level are averaged over about 0.1 eV.", "A label such as Pd1 counts that element's sites, in the structure's order.", "The formation energy is relative to fcc Pd (ferromagnetic in r²SCAN, unlike the real metal; the moments lower that metal by about 10 meV per Pd atom), fcc Au and hcp Zn.", "Our list of phases has no other structure of this formula, so none was compared."], "structure": {"cell": {"a": 4.027, "b": 11.992, "c": 7.975}, "sites": [["Pd", "2a", 0, 0, 0], ["Pd", "4i", 0, 0.3328, 0], ["Pd", "4j", 0, 0.3397, 0.5], ["Au", "4l", 0, 0.5, 0.2484], ["Au", "8n", 0, 0.1666, 0.2526], ["Zn", "2d", 0, 0, 0.5]], "relaxed_in": "r²SCAN", "before_relaxation": {"source": "a calculated one from the Alexandria database", "space_group": "Cmmm", "cell": {"a": 4.067, "b": 12.143, "c": 8.043}, "sites": [["Pd", "2a", 0, 0, 0], ["Pd", "4i", 0, 0.3328, 0], ["Pd", "4j", 0, 0.3394, 0.5], ["Au", "4l", 0, 0.5, 0.2485], ["Au", "8n", 0, 0.1667, 0.2524], ["Zn", "2d", 0, 0, 0.5]]}}, "values": {"formation_energy_eV_per_atom": -0.176, "energy_above_hull_meV_per_atom": 29, "cohesive_energy_eV_per_atom": 3.72, "band_gap_eV": 0.0, "states_at_fermi_level_per_eV_per_atom": 0.37, "unenhanced_sommerfeld_coefficient_mJ_per_K2_per_mol_of_atoms": 0.88, "density_g_per_cm3": 15.34, "volume_Å3_per_atom": 16.05, "magnetic_order": "none", "formation_energy_with_spin_orbit_eV_per_atom": -0.185, "band_gap_with_spin_orbit_eV": 0.0, "states_at_fermi_level_with_spin_orbit_per_eV_per_atom": 0.38, "dimensions_of_bonding": 3, "is_polar": false, "nearest_neighbours_Å": {"Pd–Au": 2.78, "Pd–Zn": 2.78, "Au–Zn": 2.81}, "neighbours": {"Pd1": "8 Au (4 at 2.82 and 4 at 2.84 Å) and 4 Pd at 2.84 Å [cuboctahedron]", "Pd2": "8 Au (2 at 2.82, 2 at 2.83 and 4 at 2.85 Å) and 4 Pd (2 at 2.83 and 2 at 2.84 Å) [cuboctahedron]", "Pd3": "8 Au (2 at 2.78, 4 at 2.82 and 2 at 2.86 Å), 2 Zn at 2.78 Å and 2 Pd at 2.95 Å [cuboctahedron]", "Au1": "6 Pd (2 at 2.78 and 4 at 2.82 Å), 4 Au at 2.84 Å and 2 Zn at 2.84 Å [cuboctahedron]", "Au2": "1 Zn at 2.81 Å, 7 Pd at 2.82 to 2.86 Å and 4 Au at 2.84 Å [cuboctahedron]", "Zn": "4 Pd at 2.78 Å and 8 Au (4 at 2.81 and 4 at 2.84 Å) [cuboctahedron]"}, "lowest_mixture_of_other_formulas": [{"formula": "Pd4Au7", "space_group": "P-1", "share_of_atoms": 0.611, "formation_energy_eV_per_atom": -0.107, "structure_is_by_analogy": true}, {"formula": "Pd2AuZn", "space_group": "P4/mmm", "share_of_atoms": 0.333, "formation_energy_eV_per_atom": -0.401, "structure_is_from": "Alexandria"}, {"formula": "PdAu", "space_group": "I4_1/amd", "share_of_atoms": 0.056, "formation_energy_eV_per_atom": -0.111, "structure_is_from": "our own calculations"}], "energy_above_that_mixture_meV_per_atom": 29}, "notes_on_the_results": {"notes": ["No lower state came from starting with parallel spins."]}, "run_times": {"relaxation_and_ground_state": ["The learned potential PET-MAD, first guess at the structure, which DFT may not use (12 atoms): 11 s on 4 vCPUs (Intel Xeon).", "r²SCAN single point, 5 runs (12 atoms): from 11 s (48 k-points, spin-polarised) to 63 s (432 k-points) on 4 vCPUs, summing to 2.8 min.", "r²SCAN relaxation, 2 runs (12 atoms): 15 s (216 k-points, 6 steps) and 33 s (432 k-points, 5 steps) on 16 vCPUs (Intel Xeon).", "r²SCAN single point with band energies (12 atoms, 240 k-points, bands at 217 k-points): 20 s on 16 vCPUs (Intel Xeon).", "r²SCAN single point with density of states (12 atoms, 96 k-points, 768-point k-mesh for the density of states): 12 s on 16 vCPUs (Intel Xeon).", "r²SCAN+SOC single point with density of states (12 atoms, 96 k-points, 768-point k-mesh for the density of states): 75 s on 16 vCPUs (Intel Xeon).", "Together these used 53 vCPU-minutes."]}}